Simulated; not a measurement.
{"title": "Electromigration: the electrons' wind on dissolved Ti as it jumps into a vacancy of W", "method": "Plane-wave PAW DFT, at 570 eV with a Fermi–Dirac smearing of 0.1 eV and no spin–orbit coupling, in a cell of 64 sites at the cold lattice. r²SCAN relaxed this named jump's ends, from shaken starts, and its path, by a nudged elastic band of five images, and searched its start and top for lower electronic states. Other routes through the crystal weren't searched here. On a spline through that band, and with no further relaxation, 9 images (half of them by symmetry) gave self-consistent Hamiltonians on 5×5×5 k-points, which the program projected on s, p and d orbitals on 2×2×2. The highest energy is that of a parabola through the top three. The wind is from our own script, and not from that program. It sets each Hamiltonian into the infinite crystal, solves for the scattered waves at the Fermi level (broadened by 0.06 eV) to all orders, fills them as a current would with one relaxation time for all, and sums their work on the atom and its yielding neighbours. Between images it interpolates the Hamiltonians by a cubic, and takes more points of that wherever the force peaks. PBEsol, RPBE and LAK take the same path, scaled to each one's own volume of the crystal, and start from the same spin state. This is a jump in the bulk, whereas atoms in a thin line mostly move along its boundaries and faces. LAK's energies aren't given.", "our tests": "From cells of 64 sites to ones of 108 or 125, r²SCAN's K changed by 1 to 11% for the own atoms of Al, Cu and Mo, by 9 µΩ·cm (over half of a value near zero) for Rh's, and by 40% for Ni in NiAl. From about 100 sites to twice as many, it changed by 7% for that jump and by 4% for one of Al in CuAl2. Twice as many images changed it by 2% or less for Mn in Cu and Nb in Al3Nb, by 3 and 12 µΩ·cm (17% and nearly all, of values near zero) for Ir in IrAl and Rh in RhSi, and by 6 to 48% for Co in Cu, Rh, Ir, W and Co2Si, whose electronic state seems to switch on the way. A band of 11 images changed it by at most 5% in five crooked jumps, and twice the broadening raised Mo's by 11%. On unrelaxed jumps in PBEsol, a rough second route through the program's own linear response gave the force at the top within about 15% in Cu and Al and 35% in Mo. The single relaxation time is untested, and matters most where electrons and holes nearly cancel.", "lab check": "This method missed its lab check. Against 14 firmly measured effective charges times resistivities, nearly all in noble or simple metals, the main method had the wrong sign in 1 (sodium, whose cold cell distorted), and erred by a factor of 1.7 on average, with a wrong sign counted as tenfold. Against 14 less certain ones it had the wrong sign in 4, and the factor was 3.3. In transition metals its sign was wrong in 3 of 4. Most measurements include the direct force, and laboratories differ severalfold. We found none for Ru, Mo, Rh, Ir, W or a compound.", "host": {"formula": "W", "structure": "bcc", "space group": "Im-3m (229)", "a, b and c in r²SCAN, Å": [3.169, 3.169, 3.169]}, "jump": {"sites": "from the W site to another", "length, Å": 2.74, "in units of a, b and c": [0.5, 0.5, 0.5]}, "result": {"about": "K is the current's work over the whole jump, divided by the jump's length, the charge e and the current density. It's negative where the atom is pushed along the electrons' flow, towards the anode, and K over the metal's resistivity is the wind's part of this jump's effective charge Z*. The field's direct force isn't in it. An element's measured Z* combines all the jumps that carry it through the crystal, and a solute's also has the flow of vacancies around it.", "the wind's coefficient K, in µΩ·cm, for a current along the jump": {"r²SCAN": 27, "PBEsol": 44, "RPBE": 36, "LAK": 17}, "K with the Fermi level 0.05 eV lower and higher, in r²SCAN": [24, 31], "direction": "The direction is uncertain, as a value lies within 20 µΩ·cm of zero or changes sign with the Fermi level. K's real sign may be the opposite, since this method often had the wrong sign against the few, uncertain measurements in transition metals.", "the size of its mean force at 10 MA/cm², in r²SCAN, eV/µm": 0.027, "the highest energy over the start, with no current, eV": {"r²SCAN": 1.39, "PBEsol": 1.32, "RPBE": 1.22}, "rates": {"about": "The common logarithm of (kT/h) exp(−E/kT), per second, for this jump once the vacancy is there, with the highest energy as E. The prefactor is assumed, so it may be a power of ten or two off. In our tests, larger cells changed such barriers by up to 7%, or by up to about 2.5 powers of ten at 105 °C.", "105 °C": {"r²SCAN": -5.6, "PBEsol": -4.7, "RPBE": -3.4}, "400 °C": {"r²SCAN": 2.7, "PBEsol": 3.3, "RPBE": 4.0}}}, "along the path, in r²SCAN": {"the atom's progress along the jump at each image, Å": [0.1, 0.4, 0.71, 1.05, 1.37, 1.7, 2.03, 2.35, 2.65], "energy at each image, eV": [0.0, 0.29, 0.92, 1.32, 1.39, 1.32, 0.92, 0.29, 0.0], "K in each stretch between images, µΩ·cm": [120, -59, 76, 77, -58, 120], "its nearest atoms in r²SCAN, Å": {"at the start": ["1 W at 2.73", "2 W at 2.74", "3 W at 2.77", "1 W at 2.85", "3 W at 3.10", "3 W at 3.21"], "at the top": ["6 W at 2.69"]}, "the whole defect's resistivity, µΩ·cm per at.%": {"by our script, with Ziman's formula, along the jump": {"at the start": 15.2, "at the middle image": 17.9}}}, "series": ["The electrons' wind on dissolved Ti in conductors for wiring", "The electrons' wind on atoms that jump 2.74 Å into a vacancy of W"], "structures, in r²SCAN": {"crystal": {"primitive vectors, Å": [[-1.5845, 1.5845, 1.5845], [1.5845, -1.5845, 1.5845], [1.5845, 1.5845, -1.5845]], "atoms, Å": ["W 0 0 0"], "supercell, in primitive vectors": [[4, 0, 0], [0, 4, 0], [0, 0, 4]]}, "the jump's two sites, Å": [[0.0, 0.0, 0.0], [1.5845, 1.5845, 1.5845]], "the atom and its nearest at the start, from its first site": ["Ti 0.055 0.056 0.055", "W -1.585 1.603 1.602", "W 1.602 1.604 -1.586", "W 1.604 -1.585 1.604", "W -1.576 -1.576 1.589", "W -1.577 1.588 -1.577", "W 1.588 -1.576 -1.576", "W -1.593 -1.593 -1.593", "W 0.01 0.01 3.149", "W 3.15 0.009 0.01", "W 0.007 3.151 0.007", "W -3.153 -0.001 -0.001", "W -0.002 -3.152 0", "W -0.002 -0.002 -3.153", "W 3.147 3.146 0.019", "W 0.019 3.147 3.146", "W 3.149 0.018 3.149"], "the atom and its nearest at the top, from its first site": ["Ti 0.792 0.792 0.792", "W 1.616 1.617 -1.63", "W 3.214 -0.032 -0.031", "W -1.63 1.617 1.615", "W -0.031 -0.033 3.214", "W 1.618 -1.63 1.618", "W -0.033 3.215 -0.034", "W 0.008 3.128 3.127", "W 1.576 -1.543 -1.543", "W 3.129 3.128 0.008", "W -1.544 -1.544 1.577", "W -1.545 1.575 -1.545", "W 3.129 0.009 3.129", "W 1.584 4.719 1.583", "W 1.584 1.584 4.72", "W 0 -3.135 0.001", "W -3.136 0.001 0.001", "W 4.72 1.584 1.584", "W 0 0.001 -3.136", "W 3.159 3.16 3.158", "W -1.575 -1.576 -1.574"]}, "run_times": ["r²SCAN relaxation of the perfect crystal (1 atoms): 5 s on 8 vCPUs (AMD EPYC).", "r²SCAN relaxations and nudged elastic band in the DFT code (63 atoms): 4,746 s on 16 vCPUs (AMD EPYC).", "r²SCAN single points along a jump, with their models in local orbitals, in the DFT code (63 atoms): 759 s on 16 vCPUs (AMD EPYC).", "PBEsol stresses of the perfect crystal, for its volume, in the DFT code (1 atoms): 7 s on 8 vCPUs (AMD EPYC).", "PBEsol single points along a jump, with their models in local orbitals, in the DFT code (63 atoms): 1,966 s on 16 vCPUs (Intel Xeon).", "RPBE stresses of the perfect crystal, for its volume, in the DFT code (1 atoms): 7 s on 8 vCPUs (AMD EPYC).", "RPBE single points along a jump, with their models in local orbitals, in the DFT code (63 atoms): 4,149 s on 16 vCPUs (Intel Xeon).", "LAK stresses of the perfect crystal, for its volume, in the DFT code (1 atoms): 7 s on 8 vCPUs (AMD EPYC).", "LAK single points along a jump, with their models in local orbitals, in the DFT code (63 atoms): 946 s on 16 vCPUs (Intel Xeon 6975P-C).", "r²SCAN residual resistivity in the DFT code (63 atoms): 150 s on 16 vCPUs (AMD EPYC)."]}